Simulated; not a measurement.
{"formula": "Sr2NbO4", "space_group": "I4/mmm", "property": "altermagnetism and spin splitting", "method": {"name": "r²SCAN", "program": "dft", "known_error": "Its classing of a given order agreed with a second analysis for all 137 antiferromagnets in our tests, so it is as sure as the calculated order and structure."}, "notes": ["These values belong to the calculated collinear order, which may well not be the real one, and another order would have others.", "The remaining notes are on the crystal's structure and ground state.", "Without a U, r²SCAN can turn an insulating oxide or halide with moments into a metal.", "r²SCAN can give a metal moments that are too large, or that the real one lacks, and can choose the wrong order."], "structure": {"cell": {"a": 4.006, "c": 12.738}, "sites": [["Sr", "4e", 0, 0, 0.3532], ["Nb", "2a", 0, 0, 0], ["O", "4c", 0, 0.5, 0], ["O", "4e", 0, 0, 0.1635]], "relaxed_in": "r²SCAN", "starting_structure": "a calculated one from the Alexandria database"}, "values": {"is_altermagnet": false, "largest_spin_moment_within_a_sphere_μB": 0.29}, "ground_state": {"method": "r²SCAN", "program": "dft", "energy_above_hull_meV_per_atom": 28, "magnetic_order": "antiferromagnetic"}, "notes_on_the_results": {"notes": ["In the calculated order, spins are parallel out to 5.67 Å, and opposed in all of the Nb–Nb pairs at 6.97 Å and in none at 8.01 Å. The real crystal's pattern can be another.", "It isn't an altermagnet, since a translation takes one spin's atoms to the other's, which makes the two spins' bands the same at every k-point. None of the orders that were searched is one."]}}